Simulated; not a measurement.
{"title": "The residual resistivity of Ru2Al3 (Os2Al3 type) with Cl on sites of Al, 6.0 for each 100 of all its sites, which is 10% of its Al sites", "composition, at.%": {"Al": 54.0, "Ru": 40.0, "Cl": 6.0}, "the perfect crystal": "Ru2Al3 (Os2Al3 type), I4/mmm (139)", "series": ["The residual resistivity of Ru2Al3 (Os2Al3 type) with Cl on sites of Al", "The residual resistivity of Ru2Al3 (Os2Al3 type) with defects, about 6 for each 100 of all the crystal's sites", "The residual resistivity of aluminides with Cl on sites of Al, about 6 for each 100 of all the crystal's sites"], "method": "The Kubo–Greenwood formula, summed by our own script on the levels and velocities of plane-wave PAW DFT in VASP 6.6.1, in r²SCAN, PBEsol and LDA, all on structures that PBEsol relaxed at 400 eV on 2×2×2 k-points. Each method has one self-consistent run on each cell, on 8 other inequivalent k-points, at 400 eV, with a Gaussian smearing of 0.1 eV and the PBE PAW datasets Al, Cl and Ru. The runs have no spin, and no moments were tried. A periodic cell conducts perfectly by itself, so each one's conductivity, as a mean over directions, was summed with an added scattering rate η of 0.1 to 0.5 eV (a Lorentzian's half width), and fitted to 1/(ρ + aη) + cη. The result is the cells' mean ρ, and the extrapolation is our own. The atoms are at rest, so it leaves out phonons, as well as grain boundaries, surfaces, spin–orbit coupling and localisation beyond the cell.", "structures found by": "Three supercells of different shapes each had 120 Al and 80 Ru sites. In each, 12 random Al atoms were replaced by Cl. Each cell was shaken and relaxed on the learned potential PET-MAD, and PBEsol then relaxed its atoms and its cell. The disorder is frozen in, and wasn't annealed. We didn't calculate whether the crystal would hold so much, or would hold it in this form, so a real film may instead have other defects, clusters or a second phase.", "our tests": "We compared about 680 of our results with about 3 defects for each 100 sites, in PBEsol, with the dilute limit by another method and program, which they needn't match exactly. In hosts with ample carriers, about 530 defects with no spin gave a median of 0.99 times that limit, with four fifths between 0.78 and 1.22 times, and all between 0.3 and 2.5. Another 70 weak scatterers, whose limit is under 5 µΩ·cm, gave 0.8 to 2.3 times, and 34 that were run with spin 0.2 to 1.9. In semimetals and other hosts with few carriers, 46 gave 0.1 to 3.3 times. That leaves out the cases that we call unresolved and ten whose guests lay in another place, and no larger amount was compared. The functionals share these errors, so their spread is no bound on them.", "lab check": "This method narrowly passed its lab check on crystals. r²SCAN (or PBEsol, for three with moments) was off by a factor of 1.32 on average, where our limit for passing is 1.35, against the measured residual resistivities of 21 crystals with 2 to 26% of vacancies or solutes. It gave 0.6 to 1.3 times the measured value, but 3.5 times for one nitride whose perfect crystal is unstable. It put in the right order all ten pairs that differ only in amount, and whose measured values differ by over 20%. None had interstitials or exchanged atoms, and none was of NiAl, TiN, Ru, Mo, Rh or Ir.", "results": {"r²SCAN": {"the residual resistivity, in µΩ·cm": 264, "the same from each cell alone, µΩ·cm": [275, 208, 308], "the same from η of 0.2 to 0.6 eV, µΩ·cm": 290, "the same for the perfect crystal, which should give zero, µΩ·cm": 1.3, "states at the Fermi level, per eV and atom": 0.2, "the perfect crystal's states there": 0.24}, "PBEsol": {"the residual resistivity, in µΩ·cm": 248, "the same from each cell alone, µΩ·cm": [247, 201, 295], "the same from η of 0.2 to 0.6 eV, µΩ·cm": 273, "the same for the perfect crystal, which should give zero, µΩ·cm": 1.5, "states at the Fermi level, per eV and atom": 0.23, "the perfect crystal's states there": 0.26}, "LDA": {"the residual resistivity, in µΩ·cm": 247, "the same from each cell alone, µΩ·cm": [244, 200, 295], "the same from η of 0.2 to 0.6 eV, µΩ·cm": 272, "the same for the perfect crystal, which should give zero, µΩ·cm": 1.5, "states at the Fermi level, per eV and atom": 0.23, "the perfect crystal's states there": 0.26}}, "the methods' range, as % of their mean": 7, "the resistivity over the number of defects for each 100 of all the sites, µΩ·cm": {"r²SCAN": 44, "PBEsol": 41, "LDA": 41}, "each element's rough share of the states at the Fermi level within the atoms' spheres, in r²SCAN, %": {"Al": 8, "Ru": 87, "Cl": 5}, "the relaxed cells, in PBEsol": {"density, g/cm³": 6.94, "the perfect crystal's density, g/cm³": 6.97, "swelling over the perfect crystal with as many sites, % by volume (unsure by 0.5 points or more)": 1.5, "the largest principal strain of any cell against the perfect crystal, at equal volumes, % (unsure by up to 2 points)": 1.4, "rms move of the atoms from their sites, Å": 0.12, "shortest and typical distance from an atom of the first element to the nearest of the second, Å": {"Cl–Cl": [2.76, 3.19], "Cl–Ru": [2.27, 2.32], "Cl–Al": [2.55, 2.68], "Ru–Ru": [2.86, 3.02], "Ru–Al": [2.44, 2.5], "Al–Al": [2.61, 2.69]}}, "the first cell": {"vectors, Å": [[12.315, -6.144, -0.01], [-6.173, -12.319, 0.019], [0.018, 0.013, -14.44]], "atoms, Å": [["Al", 4.63, -16.89, -7.22], ["Al", 4.64, -16.85, -10.02], ["Al", 4.6, -16.85, -4.38], ["Al", -1.53, -13.88, -7.2], ["Al", -1.57, -13.79, -10.03], ["Al", -1.52, -13.84, -4.43], ["Al", 1.53, -13.85, -7.21], ["Al", 1.57, -13.87, -10.01], ["Al", 1.54, -13.86, -4.41], ["Al", 3.07, -15.37, 0.01], ["Al", 3.06, -15.37, -2.76], ["Al", 3.1, -15.35, -11.68], ["Al", 4.62, -13.85, -7.19], ["Al", 4.63, -13.87, -10.03], ["Al", 4.61, -13.86, -4.4], ["Al", 6.15, -15.37, 0.0], ["Al", 6.14, -15.38, -2.76], ["Al", 6.18, -15.37, -11.67], ["Al", 7.59, -13.78, -7.21], ["Al", 7.65, -13.82, -10.03], ["Al", 7.67, -13.87, -4.38], ["Al", -4.66, -10.79, -7.19], ["Al", -4.62, -10.78, -9.99], ["Al", -4.67, -10.8, -4.39], ["Al", -3.08, -12.26, -0.11], ["Al", -3.11, -12.31, -2.82], ["Al", -1.55, -11.0, -7.18], ["Al", -1.54, -10.8, -9.98], ["Al", -1.55, -10.82, -4.39], ["Al", 0.02, -12.32, -0.02], ["Al", 0.01, -12.33, -2.79], ["Al", 0.07, -12.37, -11.6], ["Al", 1.53, -10.82, -7.17], ["Al", 1.44, -10.75, -10.02], ["Al", 1.54, -10.8, -4.39], ["Al", 3.06, -12.32, -0.01], ["Al", 3.06, -12.34, -2.78], ["Al", 3.09, -12.26, -11.65], ["Al", 4.61, -10.88, -7.08], ["Al", 4.6, -10.8, -4.33], ["Al", 6.17, -12.31, -0.01], ["Al", 6.14, -12.34, -2.78], ["Al", 6.12, -12.28, -11.67], ["Al", 7.73, -10.77, -10.13], ["Al", 7.68, -10.81, -4.35], ["Al", -3.11, -9.23, -0.03], ["Al", -3.11, -9.26, -2.78], ["Al", -3.14, -9.17, -11.59], ["Al", -1.51, -7.71, -10.02], ["Al", -1.55, -7.67, -4.32], ["Al", 0.0, -9.23, -0.16], ["Al", -0.01, -9.26, -2.82], ["Al", 1.51, -7.67, -7.2], ["Al", 1.44, -7.72, -10.01], ["Al", 1.52, -7.7, -4.36], ["Al", 3.07, -9.23, -0.05], ["Al", 3.06, -9.25, -2.77], ["Al", 3.17, -9.27, -11.6], ["Al", 4.63, -7.68, -4.21], ["Al", 6.18, -9.21, -0.03], ["Al", 6.18, -9.26, -2.77], ["Al", 6.13, -9.17, -11.69], ["Al", 7.8, -7.46, -7.27], ["Al", 7.81, -7.62, -10.09], ["Al", 7.66, -7.64, -4.34], ["Al", 9.23, -9.23, -14.44], ["Al", 9.24, -9.21, -2.77], ["Al", 9.26, -9.2, -11.68], ["Al", 10.82, -7.67, -7.4], ["Al", 10.8, -7.65, -10.09], ["Al", 9.22, -12.29, -0.01], ["Al", 9.21, -12.31, -2.78], ["Al", -3.06, -6.17, -11.64], ["Al", -1.52, -4.51, -10.06], ["Al", -1.54, -4.6, -4.35], ["Al", -0.04, -6.15, -0.03], ["Al", 0.01, -6.13, -2.77], ["Al", -0.06, -6.09, -11.61], ["Al", 1.52, -4.51, -7.22], ["Al", 1.51, -4.6, -10.05], ["Al", 1.49, -4.58, -4.43], ["Al", 3.06, -6.19, -0.13], ["Al", 3.05, -6.12, -2.83], ["Al", 4.61, -4.53, -7.12], ["Al", 4.66, -4.6, -4.4], ["Al", 6.21, -6.16, -0.03], ["Al", 6.18, -6.09, -2.76], ["Al", 6.22, -6.13, -11.65], ["Al", 7.74, -4.56, -7.23], ["Al", 7.8, -4.56, -10.08], ["Al", 7.73, -4.6, -4.42], ["Al", 9.24, -6.11, -14.44], ["Al", 9.27, -6.13, -2.78], ["Al", 9.3, -6.09, -11.69], ["Al", -0.02, -3.09, -14.4], ["Al", -0.04, -3.04, -2.79], ["Al", 0.04, -3.05, -11.66], ["Al", 1.54, -1.54, -7.24], ["Al", 1.56, -1.51, -10.04], ["Al", 1.54, -1.52, -4.42], ["Al", 3.09, -3.07, -2.97], ["Al", 3.11, -3.08, -11.71], ["Al", 0.06, -15.36, -14.41], ["Al", 0.02, -15.38, -2.8], ["Al", 6.16, -3.07, -11.67], ["Al", 6.12, -18.44, 0.0], ["Al", 12.28, -6.15, -2.79], ["Al", 6.11, -18.42, -11.62], ["Cl", -3.08, -12.29, -11.88], ["Cl", 4.59, -10.78, -9.76], ["Cl", 7.83, -10.22, -7.23], ["Cl", -1.6, -8.34, -7.17], ["Cl", 0.02, -9.22, -11.93], ["Cl", 4.61, -7.69, -6.77], ["Cl", 4.67, -7.78, -9.6], ["Cl", 10.75, -7.7, -4.69], ["Cl", -1.62, -5.39, -7.21], ["Cl", 3.15, -6.19, -11.84], ["Cl", 4.63, -4.63, -9.81], ["Cl", 3.07, -3.04, -0.42], ["Ru", 4.65, -16.88, -12.93], ["Ru", 4.6, -16.93, -1.51], ["Ru", -1.53, -13.76, -12.86], ["Ru", -1.59, -13.88, -1.49], ["Ru", 1.55, -13.81, -12.92], ["Ru", 1.51, -13.84, -1.51], ["Ru", 3.07, -15.39, -5.7], ["Ru", 3.09, -15.34, -8.72], ["Ru", 4.63, -13.79, -12.91], ["Ru", 4.6, -13.85, -1.5], ["Ru", 6.16, -15.4, -5.68], ["Ru", 6.18, -15.35, -8.73], ["Ru", 7.72, -13.84, -12.93], ["Ru", 7.69, -13.86, -1.51], ["Ru", -4.55, -10.8, -12.88], ["Ru", -4.64, -10.8, -1.51], ["Ru", -3.12, -12.33, -5.65], ["Ru", -3.09, -12.34, -8.64], ["Ru", -1.52, -10.75, -12.86], ["Ru", -1.55, -10.79, -1.54], ["Ru", 0.0, -12.33, -5.68], ["Ru", 0.01, -12.35, -8.76], ["Ru", 1.5, -10.71, -12.88], ["Ru", 1.53, -10.77, -1.52], ["Ru", 3.06, -12.31, -5.67], ["Ru", 3.09, -12.25, -8.77], ["Ru", 4.61, -10.72, -13.03], ["Ru", 4.61, -10.76, -1.55], ["Ru", 6.13, -12.33, -5.62], ["Ru", 6.11, -12.26, -8.81], ["Ru", 7.69, -10.75, -12.88], ["Ru", 7.7, -10.77, -1.53], ["Ru", -3.08, -9.23, -5.67], ["Ru", -3.07, -9.23, -8.74], ["Ru", -1.47, -7.75, -12.89], ["Ru", -1.54, -7.7, -1.54], ["Ru", -0.02, -9.22, -5.62], ["Ru", -0.05, -9.26, -8.56], ["Ru", 1.55, -7.69, -12.86], ["Ru", 1.53, -7.67, -1.55], ["Ru", 3.11, -9.2, -5.67], ["Ru", 2.89, -9.22, -8.76], ["Ru", 4.57, -7.64, -13.01], ["Ru", 4.63, -7.66, -1.57], ["Ru", 6.13, -9.2, -5.62], ["Ru", 6.39, -9.14, -8.69], ["Ru", 7.71, -7.66, -12.91], ["Ru", 7.72, -7.68, -1.55], ["Ru", 9.19, -9.15, -5.64], ["Ru", 9.24, -9.19, -8.83], ["Ru", 10.8, -7.67, -12.91], ["Ru", 10.78, -7.68, -1.42], ["Ru", -3.08, -6.16, -5.57], ["Ru", 9.24, -12.29, -8.85], ["Ru", -1.53, -4.63, -12.91], ["Ru", -1.53, -4.6, -1.54], ["Ru", 0.03, -6.12, -5.66], ["Ru", 0.01, -6.11, -8.78], ["Ru", 1.57, -4.71, -12.85], ["Ru", 1.57, -4.56, -1.5], ["Ru", 3.09, -6.18, -5.65], ["Ru", 3.0, -6.08, -8.63], ["Ru", 4.64, -4.7, -12.99], ["Ru", 4.59, -4.55, -1.52], ["Ru", 6.13, -6.18, -5.7], ["Ru", 6.24, -6.07, -8.78], ["Ru", 7.72, -4.58, -12.92], ["Ru", 7.7, -4.59, -1.52], ["Ru", 9.27, -6.16, -5.67], ["Ru", 9.29, -6.08, -8.78], ["Ru", -0.03, -3.0, -5.65], ["Ru", 0.05, -3.03, -8.8], ["Ru", 1.56, -1.45, -12.89], ["Ru", 1.56, -1.58, -1.52], ["Ru", 3.07, -3.07, -5.67], ["Ru", 3.12, -3.11, -8.81], ["Ru", 6.17, -3.08, -5.7], ["Ru", 6.13, -3.12, -8.81], ["Ru", 12.25, -6.17, -5.68], ["Ru", -6.14, -12.28, -8.76]]}, "run_times": ["relaxations with the learned potential PET-MAD, and not DFT, 4 runs (200 atoms): 22 to 41 s each on 4 vCPUs (AMD EPYC, Intel Xeon).", "PBEsol relaxation, in VASP, 6 runs (200 atoms): 386 to 4,534 s each on 32 vCPUs (AMD EPYC, Intel Xeon).", "r²SCAN single point with optical matrix elements, in VASP, 6 runs (200 atoms): 910 to 3,522 s each on 32 vCPUs (AMD EPYC, Intel Xeon).", "PBEsol single point with optical matrix elements, in VASP, 6 runs (200 atoms): 923 to 1,738 s each on 32 vCPUs (AMD EPYC, Intel Xeon).", "LDA single point with optical matrix elements, in VASP, 6 runs (200 atoms): 733 to 1,384 s each on 32 vCPUs (AMD EPYC)."]}